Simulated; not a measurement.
{"formula": "SrAu10Sn", "space_group": "Pmmm", "property": "electric field gradients and quadrupole couplings", "method": {"name": "r²SCAN", "program": "dft", "known_error": "These runs use's own PAW data, which differ from the ground state's."}, "notes": ["The gradients are for atoms at rest. Vzz is the tensor's principal value of largest size. A coupling is the size of eQVzz/h, for the isotope's tabulated quadrupole moment Q (Stone, IAEA, INDC(NDS)-0833, 2021). A site's number counts its element's sites in the structure's order.", "Spin–orbit coupling is left out, which can move the gradients at and beside Au and Sn. In our tests it moved some heavy elements' by next to nothing, and Bi's in Bi₂Se₃ by over half."], "caution": "Some of these results are doubtful; see the notes after them.", "values": {"sites": {"Sr": {"Vzz_1e21_V_per_m2": 4.27, "asymmetry": 0.3, "isotope": "87Sr", "quadrupole_coupling_size_MHz": 31.5, "highest_NQR_line_MHz": 5.22}, "Au1": {"Vzz_1e21_V_per_m2": 22.5, "asymmetry": 0.7, "Vzz_axis": "along b", "isotope": "197Au", "quadrupole_coupling_size_MHz": 297, "highest_NQR_line_MHz": 160}, "Au2": {"Vzz_1e21_V_per_m2": -25.8, "asymmetry": 0.58, "Vzz_axis": "along c", "isotope": "197Au", "quadrupole_coupling_size_MHz": 341, "highest_NQR_line_MHz": 180}, "Au3": {"Vzz_1e21_V_per_m2": -22.0, "asymmetry": 0.16, "Vzz_axis": "along a", "isotope": "197Au", "quadrupole_coupling_size_MHz": 291, "highest_NQR_line_MHz": 146}, "Au4": {"Vzz_1e21_V_per_m2": -23.7, "asymmetry": 0.25, "Vzz_axis": "along a", "isotope": "197Au", "quadrupole_coupling_size_MHz": 313, "highest_NQR_line_MHz": 158}, "Au5": {"Vzz_1e21_V_per_m2": 23.9, "asymmetry": 0.84, "Vzz_axis": "at 61° to its shortest bond (to Au)", "isotope": "197Au", "quadrupole_coupling_size_MHz": 316, "highest_NQR_line_MHz": 175}, "Sn": {"Vzz_1e21_V_per_m2": 9.9, "asymmetry": 0.5}}}, "structure": {"cell": {"a": 4.64, "b": 5.63, "c": 9.643}, "sites": [["Sr", "1a", 0, 0, 0], ["Au", "1d", 0.5, 0, 0.5], ["Au", "1f", 0.5, 0.5, 0], ["Au", "2q", 0, 0, 0.3405], ["Au", "2r", 0, 0.5, 0.185], ["Au", "4v", 0.5, 0.2445, 0.2441], ["Sn", "1g", 0, 0.5, 0.5]], "relaxed_in": "r²SCAN", "starting_structure": "a calculated one from the Alexandria database"}, "ground_state": {"method": "r²SCAN", "program": "dft", "energy_above_hull_meV_per_atom": 60, "magnetic_order": "none"}, "notes_on_the_results": {"notes": ["By Löwdin's projections in the DFT code, Au2's d orbitals hold 9.74 electrons, and dxy + dx²−y² − (dxz + dyz)/2 − dz² is +0.04, with z along the axis of Vzz; Au4's d orbitals hold 9.73 electrons, and dxy + dx²−y² − (dxz + dyz)/2 − dz² is +0.02, with z along the axis of Vzz; Au5's d orbitals hold 9.74 electrons, and dxy + dx²−y² − (dxz + dyz)/2 − dz² is −0.04, with z along the axis of Vzz. These counts move charge from anions to cations, so they compare only between sites with like neighbours, and to about 0.03 electron. A positive imbalance makes Vzz more positive, but uneven p orbitals, which aren't counted, often outweigh it.", "The gradient at Au1, Au2, Au3, Au4 and Au5 is less sure than the known error says. Those of linear gold(I) were 11 to 38% too small, and those of square-planar gold(III) up to 1.9 mm/s off, most of all where the measured one is near zero.", "At Sr and Sn, a coarser mesh of k-points may change the gradient by up to a quarter, or by 0.04 × 10²¹ V/m² where it is small.", "Where the asymmetry is near 1, Vzz's sign and axis say little."]}, "run_times": {"this_property": ["r²SCAN single point with electric field gradients (12 atoms, 770 k-points): 94 s on 4 vCPUs (Intel Xeon).", "r²SCAN single point with electric field gradients on a coarser k-mesh as a check (12 atoms, 378 k-points): 76 s on 4 vCPUs (Intel Xeon).", "r²SCAN single point (12 atoms, 378 k-points): 10 s on 16 vCPUs (AMD EPYC).", "Together these used 14 vCPU-minutes."]}}